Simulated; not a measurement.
{"formula": "Ag2ZnSnS4", "space_group": "I-42m", "property": "point defect", "of": {"defect": "Al on Zn's site"}, "method": {"name": "DD-RSH-CAM supercell at one k-point, with the atoms held where r²SCAN left them after a search in PBEsol, and corrected for its size", "program": "VASP 6.6.1, with our DFT code for the band gap and the permittivities, and pydefect 0.10.1 for the correction", "known_error": "Seventeen donors' levels were 0.19 eV from measured ones on average, but the six deeper than 0.1 eV were 0.4 off and the worst 1.7."}, "notes": ["Charges from +1 to −1 were calculated, in a supercell of 48 atoms whose images lie 10.6 Å apart. There, at one mean-value k-point, away from Γ, VASP relaxed nine defect structures with PBEsol, and then, with r²SCAN, the best at each charge that the defect held. A relaxation stops, often at its first step in the second functional, once it is predicted to gain under 4 meV more in the first or 8 meV in the second, and that gain is counted. One that runs out of steps may have up to 50 meV left. The size correction (after Kumagai and Oba) uses a static permittivity of 8.8 to 10.3 by axis.", "Only the nearest neighbours are listed, so longer bonds may be left out.", "A shallow level's depth isn't the hybrid's own, since the model takes its mass and permittivity from the study in r²SCAN.", "The remaining notes are on the crystal's structure and ground state.", "A real form can lie above another if it is made at high pressure or temperature. DFT can also misrank two forms, as r²SCAN puts rutile above anatase, and hcp Co above bcc.", "r²SCAN puts Cu's and Ag's filled d levels too high, so such a compound's gap is typically 0.6 to 1.1 eV too narrow, and can close."], "caution": "The crystal's structure or ground state is in some doubt; see the notes after the results.", "values": {"host_band_gap_eV": 1.77, "stable_charges": [1, 0], "transition_levels": [{"charges": "+1/0", "above_valence_band_eV": 1.75, "below_conduction_band_eV": 0.02, "kind": "shallow donor"}]}, "structure": {"cell": {"a": 5.482, "c": 12.202}, "sites": [["Ag", "4d", 0, 0.5, 0.25], ["Zn", "2a", 0, 0, 0], ["Sn", "2b", 0, 0, 0.5], ["S", "8i", 0.2442, 0.2442, 0.1145]], "relaxed_in": "r²SCAN", "starting_structure": "a calculated one from the Materials Project"}, "ground_state": {"method": "r²SCAN", "program": "our DFT code", "energy_above_hull_meV_per_atom": 20, "magnetic_order": "none"}, "notes_on_the_results": {"notes": ["VASP then ran DD-RSH-CAM on three of the defect's structures and on the perfect cell, with the atoms held. Those are the states that were stable in r²SCAN or might become so, and the hybrid hasn't tested any other charge. The valence-band top is the perfect cell's highest level, moved by r²SCAN's step from its k-point to the true top, and the gap of 1.8 eV is DD-RSH-CAM's by our DFT code. These values leave out spin–orbit coupling, which narrows the ground state's gap by 0.02 eV. DD-RSH-CAM's share of exact exchange falls from 100% at short range to 14% at long range, which is the inverse of the crystal's electronic permittivity, and is half way between at 0.4 Å.", "As the Fermi level rises through the gap, the defect's charge goes from +1 to 0. (+1/0) is shallow: no deeper state of its electron was found, and a hydrogen-like model with a calculated band mass of 0.17 free-electron masses binds it by roughly 0.024 eV. No negative state was found to be stable in the gap (though the crossing (+1/−1) lies only 0.32 eV inside the conduction band).", "Counting from the valence-band top, the study from r²SCAN's energies, in HSE06's gap of 1.3 eV, has (+1/0) shallow, about 0.024 eV from the conduction-band bottom by a hydrogen-like model.", "At a charge of +1, it has 4 S at 2.28 Å, where Zn had 4 S at 2.35 Å.", "At a charge of −1 the extra electrons spread widely from each of the search's usual starting structures that settled in PBEsol, whose conduction band lies too low. So four distorted starting structures were relaxed again at a k-point where that band lies 0.29 eV higher. The lowest structure that kept those electrons localised was relaxed in r²SCAN at the usual k-point, and kept them there too.", "The remaining notes are on the crystal's structure and ground state.", "The crystal lies 20 meV per atom above another structure of this formula, one from Alexandria in space group I-4."]}, "run_times": {"this_property": ["Our DFT code, r²SCAN DFPT permittivity and Born charges with their ground state (8 atoms, 200 k-points, 600-point k-mesh for the density and further k-points of its own for the field's response): 2.7 min on 4 vCPUs (AMD EPYC 9R45).", "Our DFT code, RPA@r²SCAN dielectric matrix at one q-point with its ground state (8 atoms, 4 k-points, 765 empty bands, 150 eV screening cutoff): 13 s on 16 vCPUs (AMD EPYC).", "Our DFT code, DD-RSH-CAM single point (8 atoms, 75 k-points): 32 s on 16 vCPUs (AMD EPYC).", "Our DFT code, DD-RSH-CAM's screened stand-in single point with band energies (8 atoms, 75 k-points, bands at 1 k-point): 46 s on 16 vCPUs (AMD EPYC).", "Our DFT code, HSE06 single point with band energies (8 atoms, 75 k-points, bands at 1 k-point): 33 s on 16 vCPUs (AMD EPYC).", "Our DFT code, r²SCAN single point with band energies (8 atoms, 147 k-points, bands at 4 k-points): 6 s on 4 vCPUs (AMD EPYC).", "Our DFT code, r²SCAN DFPT Γ-point phonons, permittivity and Born charges with their ground state (8 atoms, 200 k-points, 600-point k-mesh for the density and further k-points of its own for the field's response): 5.3 min on 4 vCPUs (Intel Xeon 6975P-C).", "pydefect, finite-size charge corrections, 17 runs: 2 to 4 s each on 4 vCPUs (AMD EPYC), summing to 43 s.", "Its runs, timed or not, include those on the perfect crystal, and the semilocal search for the defect's structures."]}}